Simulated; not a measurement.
{"formula": "C2H6KNO4S2", "space_group": "P2_1/c", "property": "relaxed structure and formation energy", "method": {"name": "r²SCAN+rVV10", "program": "dft", "known_error": "On molecular and organic crystals with hydrogen in our tests, none with a Hubbard U, it put 14 formation energies 0.1 eV per atom below their measured enthalpies, and made volumes 5% too small, on average. Its competing phases and elements may have used any of our builds. Put on one zero, their energies agreed within 0.13 meV per atom in nine of ten, but about one magnetic run in fifty ended in another state."}, "notes": ["A learned potential took the relaxation's first steps, and DFT finished it. No distortion of lower symmetry was looked for, except any that an order of spins or orbitals brings, so the crystal may be unstable against one.", "The hull is built from a list of measured and predicted phases of these elements, in the same method. Most of those were relaxed by a learned potential and then loosely by DFT, which in a few left the potential's cell as it was.", "The formation energy leaves out zero-point energy, which matters with so much hydrogen.", "An organic compound can lie far above the hull and still keep, since its bonds change only over high barriers.", "The groups are judged by their atoms' distances, and leave out bonds to metals.", "A label such as C1 counts that element's sites, in the structure's order.", "The formation energy is relative to bcc K, graphite, O₂ molecules, N₂ molecules, H₂ molecules and orthorhombic S₈.", "Our list of phases has no other structure of this formula, so none was compared.", "The gap in r²SCAN+rVV10 is typically 20 to 30% too narrow, by our tests."], "values": {"formation_energy_eV_per_atom": -0.734, "energy_above_hull_meV_per_atom": 211, "cohesive_energy_eV_per_atom": 4.03, "band_gap_eV": 6.1, "gap_is_direct": false, "least_direct_gap_eV": 6.2, "density_g_per_cm3": 1.98, "volume_Å3_per_atom": 11.08, "magnetic_order": "none", "covalent_groups_of_non_metals_per_formula_unit": {"C2H6NO4S2": 1}, "dimensions_of_bonding": 3, "is_polar": false, "nearest_neighbours_Å": {"C–H": 1.09, "O–S": 1.46, "N–S": 1.58, "K–O": 2.72}, "neighbours": {"K": "6 O at 2.72 to 2.89 Å and 1 N at 2.89 Å", "C1 and C2": "3 H at 1.09 Å and 1 S at 1.75 to 1.76 Å", "O1 and O2": "1 S at 1.46 Å and 2 K at 2.72 to 2.89 Å", "O3 and O4": "1 S at 1.46 Å and 1 K at 2.75 to 2.76 Å", "N": "2 S at 1.58 and 1.60 Å (123° apart) and 1 K at 2.89 Å", "H1, H2, H3, H4, H5 and H6": "1 C at 1.09 Å", "S1 and S2": "2 O at 1.46 Å, 1 N at 1.58 to 1.60 Å and 1 C at 1.75 to 1.76 Å"}, "lowest_mixture_of_other_formulas": [{"formula": "(NH4)2S5", "space_group": "P2_1/c", "share_of_atoms": 0.234, "formation_energy_eV_per_atom": -0.3, "structure_is_from": "the Materials Project"}, {"formula": "(NH4)2SO4", "space_group": "Pna2_1", "share_of_atoms": 0.234, "formation_energy_eV_per_atom": -0.92, "structure_is_from": "the Materials Project"}, {"formula": "K2SO4", "space_group": "Pnma", "share_of_atoms": 0.219, "formation_energy_eV_per_atom": -2.098, "structure_is_from": "the Materials Project"}, {"formula": "H2O", "space_group": "R-3", "share_of_atoms": 0.188, "formation_energy_eV_per_atom": -1.067, "structure_is_from": "the Materials Project"}, {"formula": "C", "share_of_atoms": 0.125}], "energy_above_that_mixture_meV_per_atom": 211}, "measured": ["Measured at an unlisted temperature: a = 7.635 Å, b = 8.504 Å, c = 11.893 Å and β = 107.46° (Moers et al., Zeitschrift für anorganische und allgemeine Chemie 629, 83, 2003; COD 1541792). The relaxed volume is 3.7% smaller. In the measured cell, the relaxed fractional coordinates put every atom but H within 0.08 Å of its measured place, and every H within 0.24 Å. A measured place of H is often rough, above all where it was found with X-rays, which hardly see H and put it too near the atom that it is bonded to.", "Measured: volume 11.51 Å³/atom (diffraction)."], "structure": {"cell": {"a": 7.516, "b": 8.372, "c": 11.824, "beta": 107.55}, "sites": [["K", "4e", 0.0675, 0.0228, 0.2893], ["C", "4e", 0.3052, 0.5835, 0.5271], ["C", "4e", 0.408, 0.1656, 0.6046], ["O", "4e", 0.008, 0.7265, 0.3982], ["O", "4e", 0.0543, 0.7041, 0.6127], ["O", "4e", 0.3109, 0.5317, 0.2471], ["O", "4e", 0.4357, 0.1111, 0.3307], ["N", "4e", 0.2353, 0.5969, 0.0269], ["H", "4e", 0.2324, 0.0302, 0.0218], ["H", "4e", 0.2794, 0.2279, 0.6006], ["H", "4e", 0.3577, 0.5964, 0.4513], ["H", "4e", 0.4176, 0.594, 0.6103], ["H", "4e", 0.4348, 0.1644, 0.5191], ["H", "4e", 0.5245, 0.2173, 0.6734], ["S", "4e", 0.1375, 0.7341, 0.518], ["S", "4e", 0.3836, 0.5323, 0.1459]], "relaxed_in": "r²SCAN+rVV10", "before_relaxation": {"source": "a measured one from the Crystallography Open Database", "space_group": "P2_1/c", "cell": {"a": 7.635, "b": 8.504, "c": 11.893, "beta": 107.46}, "sites": [["K", "4e", 0.0718, 0.0241, 0.2888], ["C", "4e", 0.3068, 0.5861, 0.5292], ["C", "4e", 0.3987, 0.1626, 0.6018], ["O", "4e", 0.0144, 0.7251, 0.4002], ["O", "4e", 0.0589, 0.7061, 0.6129], ["O", "4e", 0.3031, 0.5304, 0.2439], ["O", "4e", 0.4428, 0.1057, 0.3289], ["N", "4e", 0.2364, 0.5993, 0.0263], ["H", "4e", 0.2497, 0.0174, 0.0277], ["H", "4e", 0.2806, 0.2167, 0.5871], ["H", "4e", 0.3566, 0.5951, 0.4625], ["H", "4e", 0.4064, 0.5984, 0.6031], ["H", "4e", 0.4355, 0.1627, 0.5296], ["H", "4e", 0.4919, 0.2172, 0.6646], ["S", "4e", 0.1409, 0.7342, 0.519], ["S", "4e", 0.3775, 0.5316, 0.145]]}}, "notes_on_the_results": {"notes": ["Through its 2 O and 1 N, each S shares a corner with 1 S (S–N–S 123°). That count leaves out K and C.", "The relaxed crystal is itself among the listed phases, one from the Materials Project, and the Materials Project or the COD lists a sample in its space group.", "No moments survive from a start with parallel spins.", "The band gap is indirect, from the zone-boundary point k = (0.5, 0.5, −0.5) to Γ. The least direct gap lies at Γ. Here k is in the reciprocal axes of the conventional cell."]}, "run_times": {"relaxation_and_ground_state": ["The learned potential PET-MAD, first guess at the structure, which DFT may not use (64 atoms): 29 s on 4 vCPUs (AMD EPYC).", "r²SCAN+rVV10 single point, 2 runs (64 atoms): 16 s (60 k-points) and 24 s (12 k-points, spin-polarised) on 16 vCPUs (AMD EPYC).", "r²SCAN+rVV10 relaxation (64 atoms, 12 k-points, 9 steps): 27 s on 16 vCPUs (AMD EPYC).", "r²SCAN+rVV10 single point with band energies, 2 runs (64 atoms, 12 k-points): 21 s (bands at 14 k-points) and 26 s (bands at 47 k-points) on 16 vCPUs.", "Together these used 32 vCPU-minutes."]}}